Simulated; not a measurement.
{"formula": "NaSrI2Br", "space_group": "P2_1/m", "property": "effective masses", "method": {"name": "r²SCAN+rVV10 without spin–orbit coupling or phonons, as the bare bands' conductivity masses, averaged over each edge's carriers at 300 K", "program": "The DFT code and BoltzTraP2 26.3.1", "known_error": "In our tests against HSE06 with spin–orbit coupling, r²SCAN's mean masses were 8% off for the electrons of 12 semiconductors and 13% off for the holes of nine, which were mostly too light."}, "notes": ["A carrier's mass is the harmonic mean over directions.", "The distance to the next band is the least at one k-point, among the states within 0.1 eV of the edge.", "Spin–orbit coupling on its heavy atoms can change the masses markedly.", "The remaining notes are on the crystal's structure and ground state.", "The gap of a halide in r²SCAN+rVV10 is typically 25 to 35% too narrow, by our tests.", "With spin–orbit coupling a gap in r²SCAN+rVV10 is usually too narrow, so it needn't be nearer the real one than the gap without."], "values": {"electron_mass_mₑ": 0.6, "electron_masses_by_direction_mₑ": {"along b": 0.36, "at 17° from the normal to the ab plane": 0.73, "at 17° from a": 1.2}, "electron_density_of_states_mass_mₑ": 0.9, "effective_density_of_conduction_states_at_300_K_per_cm3": 2.1e+19, "conduction_bottom_at": "Γ", "distance_to_the_next_conduction_band_eV": 0.01, "hole_mass_mₑ": 2.7, "hole_masses_by_direction_mₑ": {"along b": 1.7, "normal to the bc plane": 2.0, "along c": 31}, "hole_density_of_states_mass_mₑ": 4.1, "effective_density_of_valence_states_at_300_K_per_cm3": 2e+20, "valence_top_at": "Γ", "distance_to_the_next_valence_band_eV": 0.0}, "structure": {"cell": {"a": 7.649, "b": 4.624, "c": 11.023, "beta": 86.58}, "sites": [["Na", "2e", 0.2306, 0.25, 0.0105], ["Sr", "2e", 0.609, 0.25, 0.6555], ["I", "2e", 0.5754, 0.25, 0.1639], ["I", "2e", 0.9331, 0.25, 0.8277], ["Br", "2e", 0.2781, 0.25, 0.5092]], "relaxed_in": "r²SCAN+rVV10", "starting_structure": "a calculated one from the Alexandria database"}, "ground_state": {"method": "r²SCAN+rVV10", "program": "dft", "energy_above_hull_meV_per_atom": 62, "magnetic_order": "none"}, "run_times": {"this_property": ["r²SCAN+rVV10 single point with band energies, 6 runs (10 atoms, 24 k-points): from 13 s (bands at 46 k-points) to 24 s (bands at 320 k-points) on 16 vCPUs (Intel Xeon), summing to 1.8 min.", "BoltzTraP2, band interpolation and Boltzmann transport (10 atoms, 7 bands, 674 irreducible k-points): 20 s on 4 vCPUs (AMD EPYC).", "Together these used 31 vCPU-minutes."]}}